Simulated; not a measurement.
{"material": "CuPd(110) on Al₂O₃(100) (β-gallia structure)", "family": "metal films on oxides and halides", "design": {"metal": "CuPd(110)", "substrate": "theta-Al2O3(100)"}, "interface": "CuPd(110) on Al₂O₃(100) (β-gallia structure)", "metal_structure": "caesium chloride", "model": "A clean film on a clean face, at 0 K. It is strained to a common cell with at least six of its atoms to a layer, and never to a smaller one or a multiple of that, even where the two lattices match, so it usually meets the face at many different sites. The work of adhesion is the work to part them, or twice the metal's surface energy if that is less. The contact angle follows from it by the Young–Dupré equation.", "method": "r²SCAN+rVV10 with PAW at 450 eV, in the DFT code. The learned potential PET-MAD searched for the face's reconstruction and the film's placing, and DFT relaxed the lowest that it found, with the ceramic's lower half held and the film's outer layers rigid. There is no dipole correction. Each material's crystal and surface energy, and an insulator's band edges, were calculated once beforehand, and aren't among this design's timed runs.", "check_against_measurements": {"summary": "The work of adhesion was compared with published wetting, mostly read at second hand (Harding 1970, Ogino 1973, Li 1992, Gladkikh 2015, and others). Nearly all is of liquid drops, whose works were divided by 0.78, the median ratio of the liquids' measured tensions to the calculated surface energies. On 46 pairs, changes were 0.73 J/m² off, against 0.84 for predicting none, but changes of substrate alone were no better than predicting none, and Fe, Co and Ni on silica came out about 1 J/m² too low. So the least change is supported only for a change of metal. A single contact angle, fitted to all pairs, does better, at 0.60. Pairs that reacted in the laboratory were left out, though some are allowed here, such as Ti on MgO. The angle was not scored, and the height and the barrier are unchecked. Three pairs that were found later, on Y₂O₃ and BaTiO₃, were missed by 0.4 to 0.6 J/m², and leave those figures nearly as they are. Only 16 of the listed crystals were compared, so the rest are unchecked, as are films of Sb, Bi and compounds.", "properties": {"work of adhesion": {"bar": "missed, with an error in a change of 0.73 J/m² where at most 0.45 was allowed, and 73% of signs right where 80% were needed", "least_change_taken_as_resolved": "0.8 J/m²"}}, "failed": {"a work of adhesion's change between two substrates": "an error in a change of 0.68 J/m², against a bar of 0.45 and 0.60 for predicting no change"}}, "warnings": ["The film is perfectly ordered, and none of its elements is let gather at a face. Its contact angle is only formal."], "work_of_adhesion_J_per_m2": 0.79, "work_to_part_J_per_m2": 0.79, "work_to_part_before_sides_relax_J_per_m2": 0.89, "work_to_part_by_PET_MAD_J_per_m2": 0.43, "given_back_as_sides_relax_J_per_m2": {"film": 0.02, "ceramic": 0.08}, "contact_angle_degrees": 126, "metal_surface_energy_J_per_m2": 1.95, "ceramic_surface_energy_mean_of_both_faces_J_per_m2": 1.01, "first_layer_above_highest_ceramic_atom_angstrom": 2.4, "first_layer_to_nearest_ceramic_atom": {"Cu–O": {"least_angstrom": 2.25, "mean_angstrom": 2.57, "film_atoms": 4, "film_atoms_near_the_least": 2, "near_means_within_angstrom": 0.35}, "Cu–Al": {"least_angstrom": 2.98, "mean_angstrom": 3.09, "film_atoms": 4, "film_atoms_near_the_least": 4, "near_means_within_angstrom": 0.35}, "Pd–O": {"least_angstrom": 2.88, "mean_angstrom": 2.98, "film_atoms": 4, "film_atoms_near_the_least": 4, "near_means_within_angstrom": 0.35}, "Pd–Al": {"least_angstrom": 2.75, "mean_angstrom": 3.11, "film_atoms": 4, "film_atoms_near_the_least": 2, "near_means_within_angstrom": 0.35}}, "in_the_top_angstrom_of_a_cell_of_the_bare_face": "2 O and 2 Al", "area_angstrom2": 48.9, "film_principal_strains": [0.0388, -0.054], "angle_as_laid_between_film_shortest_in_plane_bond_and_face_shortest_repeat_degrees": 32.8, "k_mesh": [5, 3, 1], "electron_barrier_with_HSE06_edges_eV": 2.98, "ceramic_HSE06_gap_on_its_mesh_eV": 6.62, "barrier_range_over_the_middle_atoms_eV": 0.23, "barrier_definition": "The bulk's HSE06 conduction edge, lined up on the electrostatic potential at the slab's middle atoms, less the slab's r²SCAN+rVV10 Fermi level. The range is the span of those atoms' line-ups. That span is between single sites of a thin, relaxed slab, and isn't the mean's error. In 173 test designs the innermost atoms alone moved the mean by at most about 0.25 eV.", "bulk_HSE06_and_r2SCAN_edges_seconds_on_16_CPUs": 48, "crystals": ["Al₂O₃ is indexed in C2/m, with a = 11.780 Å, b = 2.905 Å, c = 5.611 Å, β = 104.1°, as DFT relaxed it. It started from the Crystallography Open Database's entry 1200005, which PET-MAD relaxed first.", "CuPd is indexed in Pm-3m, with a = 2.966 Å, as DFT relaxed it. It started from the Crystallography Open Database's entry 9008813, which PET-MAD relaxed first."], "structure_relaxed_by_PET_MAD": {"cell_angstrom": [[0.0, 5.611, 0.0], [-8.714, 0.0, 0.0], [0.0, 0.0, 29.476]], "elements": ["O", "O", "O", "O", "O", "O", "Al", "Al", "Al", "Al", "Al", "Al", "O", "O", "O", "O", "O", "O", "Al", "Al", "Al", "Al", "Al", "Al", "O", "O", "O", "O", "O", "O", "O", "O", "O", "O", "O", "O", "Al", "Al", "Al", "Al", "Al", "Al", "O", "O", "O", "O", "O", "O", "Al", "Al", "Al", "Al", "Al", "Al", "O", "O", "O", "O", "O", "O", "Pd", "Pd", "Pd", "Pd", "Cu", "Cu", "Cu", "Cu", "Pd", "Pd", "Pd", "Pd", "Cu", "Cu", "Cu", "Cu", "Pd", "Pd", "Pd", "Pd", "Cu", "Cu", "Cu", "Cu", "Pd", "Pd", "Pd", "Pd", "Cu", "Cu", "Cu", "Cu"], "positions_angstrom": [[-5.81, 2.686, 5.5], [-2.905, 2.686, 5.5], [0.0, 2.686, 5.5], [-5.81, 0.238, 5.529], [-2.905, 0.238, 5.529], [0.0, 0.238, 5.529], [-4.357, 1.467, 5.748], [-1.452, 1.467, 5.748], [-7.262, 1.467, 5.748], [-5.81, 4.261, 6.349], [-2.905, 4.261, 6.349], [-0.0, 4.261, 6.349], [-4.357, 4.24, 7.364], [-1.453, 4.24, 7.364], [-7.262, 4.24, 7.364], [-4.357, 1.496, 7.562], [-1.453, 1.496, 7.562], [-7.262, 1.496, 7.562], [-5.81, 1.459, 8.522], [-2.905, 1.459, 8.522], [-0.0, 1.459, 8.522], [-4.357, 4.338, 9.262], [-1.452, 4.338, 9.262], [-7.262, 4.338, 9.262], [-5.81, 5.516, 9.298], [-2.905, 5.516, 9.298], [0.0, 5.516, 9.298], [-5.81, 2.982, 9.436], [-2.905, 2.982, 9.436], [0.0, 2.982, 9.436], [-4.349, 4.163, 11.205], [-1.451, 4.164, 11.208], [-7.27, 4.163, 11.206], [-4.349, 1.645, 11.327], [-1.451, 1.642, 11.328], [-7.269, 1.645, 11.326], [-5.809, 2.816, 11.361], [-2.901, 2.82, 11.363], [-0.002, 2.82, 11.363], [-4.343, 0.086, 12.109], [-1.449, 0.085, 12.117], [-7.272, 0.086, 12.11], [-5.808, 0.051, 13.07], [-2.894, 0.048, 13.115], [-0.006, 0.048, 13.117], [-5.81, 2.913, 13.25], [-2.894, 2.91, 13.273], [-0.008, 2.909, 13.274], [-4.36, 2.887, 14.241], [-1.451, 2.877, 14.266], [-7.257, 2.886, 14.244], [-5.807, 0.074, 14.894], [-2.925, 0.069, 14.961], [0.025, 0.068, 14.966], [-4.37, 1.314, 15.068], [-1.452, 1.311, 15.144], [-7.246, 1.313, 15.073], [-4.372, 4.448, 15.098], [-1.45, 4.426, 15.176], [-7.242, 4.447, 15.102], [-7.967, 5.602, 17.657], [-12.342, 5.601, 17.654], [-7.961, 2.795, 17.65], [-12.35, 2.794, 17.638], [-10.15, 4.204, 17.384], [-5.79, 4.202, 17.584], [-10.15, 7.016, 17.39], [-5.791, 6.995, 17.596], [-10.248, 5.598, 19.624], [-5.883, 5.593, 19.748], [-10.244, 2.793, 19.617], [-5.89, 2.792, 19.738], [-8.099, 4.187, 19.769], [-12.434, 4.18, 19.766], [-8.095, 7.003, 19.768], [-12.437, 7.009, 19.765], [-7.719, 5.592, 21.879], [-12.076, 5.592, 21.879], [-7.719, 2.786, 21.879], [-12.076, 2.786, 21.879], [-9.898, 4.189, 21.879], [-5.541, 4.189, 21.879], [-9.898, 6.995, 21.879], [-5.541, 6.995, 21.879], [-9.898, 5.592, 23.976], [-5.541, 5.592, 23.976], [-9.898, 2.786, 23.976], [-5.541, 2.786, 23.976], [-7.719, 4.189, 23.976], [-12.076, 4.189, 23.976], [-7.719, 6.995, 23.976], [-12.076, 6.995, 23.976]]}, "structure_relaxed_by_DFT": {"cell_angstrom": [[0.0, 5.611, 0.0], [-8.714, 0.0, 0.0], [0.0, 0.0, 29.476]], "elements": ["O", "O", "O", "O", "O", "O", "Al", "Al", "Al", "Al", "Al", "Al", "O", "O", "O", "O", "O", "O", "Al", "Al", "Al", "Al", "Al", "Al", "O", "O", "O", "O", "O", "O", "O", "O", "O", "O", "O", "O", "Al", "Al", "Al", "Al", "Al", "Al", "O", "O", "O", "O", "O", "O", "Al", "Al", "Al", "Al", "Al", "Al", "O", "O", "O", "O", "O", "O", "Pd", "Pd", "Pd", "Pd", "Cu", "Cu", "Cu", "Cu", "Pd", "Pd", "Pd", "Pd", "Cu", "Cu", "Cu", "Cu", "Pd", "Pd", "Pd", "Pd", "Cu", "Cu", "Cu", "Cu", "Pd", "Pd", "Pd", "Pd", "Cu", "Cu", "Cu", "Cu"], "positions_angstrom": [[-5.81, 2.686, 5.5], [-2.905, 2.686, 5.5], [0.0, 2.686, 5.5], [-5.81, 0.238, 5.529], [-2.905, 0.238, 5.529], [0.0, 0.238, 5.529], [-4.357, 1.467, 5.748], [-1.452, 1.467, 5.748], [-7.262, 1.467, 5.748], [-5.81, 4.261, 6.349], [-2.905, 4.261, 6.349], [-0.0, 4.261, 6.349], [-4.357, 4.24, 7.364], [-1.453, 4.24, 7.364], [-7.262, 4.24, 7.364], [-4.357, 1.496, 7.562], [-1.453, 1.496, 7.562], [-7.262, 1.496, 7.562], [-5.81, 1.459, 8.522], [-2.905, 1.459, 8.522], [-0.0, 1.459, 8.522], [-4.357, 4.338, 9.262], [-1.452, 4.338, 9.262], [-7.262, 4.338, 9.262], [-5.81, 5.516, 9.298], [-2.905, 5.516, 9.298], [0.0, 5.516, 9.298], [-5.81, 2.982, 9.436], [-2.905, 2.982, 9.436], [0.0, 2.982, 9.436], [-4.351, 4.162, 11.195], [-1.452, 4.163, 11.197], [-7.27, 4.162, 11.196], [-4.351, 1.641, 11.312], [-1.452, 1.639, 11.312], [-7.271, 1.641, 11.313], [-5.811, 2.812, 11.368], [-2.902, 2.816, 11.372], [-0.004, 2.816, 11.373], [-4.348, 0.086, 12.108], [-1.452, 0.086, 12.115], [-7.275, 0.086, 12.111], [-5.811, 0.051, 13.059], [-2.898, 0.05, 13.097], [-0.01, 0.05, 13.103], [-5.812, 2.913, 13.23], [-2.894, 2.909, 13.254], [-0.012, 2.909, 13.257], [-4.363, 2.89, 14.228], [-1.454, 2.885, 14.262], [-7.258, 2.89, 14.232], [-5.81, 0.077, 14.89], [-2.929, 0.074, 14.947], [0.02, 0.074, 14.958], [-4.372, 1.314, 15.038], [-1.458, 1.314, 15.121], [-7.247, 1.315, 15.043], [-4.375, 4.454, 15.066], [-1.458, 4.439, 15.15], [-7.244, 4.453, 15.072], [-8.036, 5.61, 17.627], [-12.394, 5.609, 17.616], [-8.02, 2.802, 17.62], [-12.412, 2.802, 17.612], [-10.21, 4.201, 17.386], [-5.857, 4.222, 17.56], [-10.21, 7.027, 17.394], [-5.857, 6.994, 17.565], [-10.241, 5.606, 19.59], [-5.88, 5.604, 19.696], [-10.244, 2.802, 19.595], [-5.883, 2.8, 19.684], [-8.09, 4.19, 19.738], [-12.431, 4.192, 19.732], [-8.089, 7.018, 19.737], [-12.43, 7.015, 19.73], [-7.691, 5.603, 21.829], [-12.048, 5.603, 21.829], [-7.691, 2.797, 21.829], [-12.048, 2.797, 21.829], [-9.87, 4.2, 21.829], [-5.512, 4.2, 21.829], [-9.87, 7.006, 21.829], [-5.512, 7.006, 21.829], [-9.87, 5.603, 23.926], [-5.512, 5.603, 23.926], [-9.87, 2.797, 23.926], [-5.512, 2.797, 23.926], [-7.691, 4.2, 23.926], [-12.048, 4.2, 23.926], [-7.691, 7.006, 23.926], [-12.048, 7.006, 23.926]]}, "run_times": ["search of a film's placings with PET-MAD (92 atoms): 51 s on 16 vCPUs (AMD EPYC).", "r²SCAN+rVV10 relaxation of a slab, 5 runs (32 to 92 atoms): 40 to 204 s each on 16 vCPUs (AMD EPYC).", "r²SCAN+rVV10 levels of a slab (92 atoms): 75 s on 16 vCPUs (AMD EPYC)."]}